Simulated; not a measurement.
{"formula": "Sc4MgC2Sb", "space_group": "P-6m2", "property": "plasma frequency and Fermi velocity", "method": {"name": "r²SCAN", "program": "The DFT code and BoltzTraP2 26.3.1", "known_error": "In our tests on 28 metals, its plasma frequencies missed the measured ones by 13% in the median and were mostly too high, most of all in the magnets Fe and FeSn, at 1.7 and 2.6 times the measured."}, "notes": ["BoltzTraP2 interpolated the bands from 1180 irreducible k-points. The sums over the Fermi surface are at 300 K, without spin–orbit coupling. The plasma frequency is Drude's, unscreened. All electrons are taken to have one mean free path λ, which isn't calculated. Correlations that make electrons heavier are left out.", "These are the figures of the magnetic order that is given, and can change much with that order."], "caution": "The crystal's structure or ground state is in some doubt; see the notes after the results.", "structure": {"cell": {"a": 3.37, "c": 15.26}, "sites": [["Sc", "2g", 0, 0, 0.3431], ["Sc", "2h", "1/3", "2/3", 0.1847], ["Mg", "1a", 0, 0, 0], ["C", "2i", "2/3", "1/3", 0.2652], ["Sb", "1d", "1/3", "2/3", 0.5]], "relaxed_in": "r²SCAN", "starting_structure": "a calculated one from the Open Quantum Materials Database"}, "values": {"plasma_frequency_eV": 3.18, "rms_fermi_velocity_1e5_m_per_s": 4.64, "resistivity_times_mean_free_path_1e-16_ohm_m2": 32.2, "lowest_plasma_frequency_eV": 0.66, "highest_plasma_frequency_eV": 3.86, "resistivity_times_mean_free_path_along_best_axis_1e-16_ohm_m2": 22.2, "resistivity_times_mean_free_path_along_worst_axis_1e-16_ohm_m2": 304}, "ground_state": {"method": "r²SCAN", "program": "dft", "energy_above_hull_meV_per_atom": 63, "magnetic_order": "antiferromagnetic"}, "notes_on_the_results": {"notes": ["The plasma frequency is 3.86 eV in the ab plane and 0.66 along c, with a root mean square of 3.18. On their own k-mesh, these sums have 0.34 states per eV and atom at the Fermi level.", "The resistivity times λ is 22.2 × 10⁻¹⁶ Ω m² in the ab plane and 304 along c, with a harmonic mean of 32.2.", "The remaining notes are on the crystal's structure and ground state.", "Only some starts reach its moments, and DFT often gives such a metal moments that the real one lacks, so this one's may not be real."]}, "run_times": {"this_property": ["r²SCAN single point with band energies, 7 runs (8 atoms, 900 k-points, spin-polarised): from 18 s (bands at 64 k-points) to 54 s (bands at 320 k-points) on 16 vCPUs (AMD EPYC), summing to 4.5 min.", "BoltzTraP2, band interpolation and Boltzmann transport, 4 runs (8 atoms, 8 bands): from 13 s (64 irreducible k-points) to 22 s (1,180 irreducible k-points) on 4 vCPUs (AMD EPYC), summing to 64 s.", "Together these used 76 vCPU-minutes."]}}